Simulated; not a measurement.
{"formula": "KIO4", "space_group": "I4_1/a", "property": "relaxed structure and ground state", "method": {"name": "r²SCAN+rVV10", "program": "dft", "spin_orbit_shift_from": {"band gap": "r²SCAN+rVV10+SOC", "formation energy": "r²SCAN+rVV10+SOC"}, "in_general": "The crystal is relaxed with density functional theory in a plane-wave PAW code, using r²SCAN+rVV10, with spin. That is r²SCAN, a meta-GGA functional, with the nonlocal rVV10 term for dispersion forces. DFT starts from a learned potential's guess (PET-MAD or PET-OMat) where that lies near the starting structure, and from the starting structure too where the guess goes far. A few collinear magnetic orders are tried wherever a moment survives, and the relaxation keeps the starting symmetry unless such an order lowers it. All this is at 0 K, for perfectly ordered crystals, without zero-point energy, spin–orbit coupling or a Hubbard U."}, "structure": {"origin_choice": 2, "cell": {"a": 5.682, "c": 12.311}, "sites": [["K", "4a", 0, 0.25, 0.125], ["I", "4b", 0, 0.25, 0.625], ["O", "16f", 0.1371, 0.0301, 0.7056]], "relaxed_in": "r²SCAN+rVV10", "starting_structure": "a calculated one from the Materials Project", "before_relaxation": {"space_group": "I4_1/a", "origin_choice": 2, "cell": {"a": 5.732, "c": 12.448}, "sites": [["K", "4a", 0, 0.25, 0.125], ["I", "4b", 0, 0.25, 0.625], ["O", "16f", 0.1337, 0.0309, 0.7048]]}}, "values": {"volume_Å3_per_atom": 16.56, "density_g_per_cm3": 3.84, "formation_energy_eV_per_atom": -0.807, "cohesive_energy_eV_per_atom": 3.1, "band_gap_eV": 3.08, "least_direct_gap_eV": 3.1, "formation_energy_with_spin_orbit_eV_per_atom": -0.794, "band_gap_with_spin_orbit_eV": 3.09, "magnetic_order": "none"}, "notes_on_the_results": {"notes": ["Relaxed KIO₄: space group I4_1/a, 12 atoms in the primitive cell, 16.56 Å³ per atom, 3.84 g/cm³", "Neighbours: K has 8 O (4 at 2.74 and 4 at 2.79 Å) [KO₈ triangular dodecahedron]. I has 4 O at 1.78 Å [IO₄ tetrahedron]. O has 1 I at 1.78 Å and 2 K at 2.74 and 2.79 Å.", "Formation energy: −0.807 eV per atom, from bcc K (space group Im-3m), solid I₂ (space group Cmce) and O₂ molecules.", "Magnetism: no moments survive from a start with parallel spins.", "Band gap (r²SCAN+rVV10): 3.08 eV, indirect, from a point near k = (0.13, 0.17, 0.08) to Γ. At their nearest, the two edges' k-points lie 0.23 Å⁻¹ apart. The least direct gap is 3.10 eV, at Γ. Here k is in the reciprocal axes of the conventional cell.", "Band gap in r²SCAN+rVV10, with spin–orbit coupling: 3.09 eV, against 3.08 eV without it. With it the gap is direct, or nearly so.", "In r²SCAN+rVV10 the coupling raises the formation energy by 0.013 eV per atom, to −0.794."]}, "run_times": {"this_calculation": ["r²SCAN+rVV10 single point, 3 runs (12 atoms): from 11 s (32 k-points) to 46 s (4×4×4 k-mesh, spin-polarised) on 4 vCPUs (Intel Xeon), summing to 73 s.", "r²SCAN+rVV10 relaxation (12 atoms, 4×4×4 k-mesh, 5 steps): 24 s on 16 vCPUs (AMD EPYC).", "r²SCAN+rVV10 single point with band energies, 2 runs (12 atoms, 4×4×4 k-mesh): 9 s (bands at 13 k-points) and 21 s (bands at 45 k-points) on 4 vCPUs.", "r²SCAN+rVV10+SOC single point with band energies (12 atoms, 32 k-points, bands at 10 k-points): 23 s on 16 vCPUs (Intel Xeon).", "Together these used 19 vCPU-minutes."]}}